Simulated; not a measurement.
{"formula": "La6CoIr2", "space_group": "P2_1/c", "property": "relaxed structure and formation energy", "method": {"name": "r²SCAN", "program": "our DFT code", "known_error": "On alloys and other crystals with few anions or none in our tests, it missed measured formation enthalpies by 0.05 eV per atom and volumes by 1.5% on average. Its competing phases and elements may have used any of our builds. Put on one zero, their energies agreed within 0.13 meV per atom in nine of ten, but about one magnetic run in fifty ended in another state."}, "notes": ["A learned potential took the relaxation's first steps, and DFT finished it. No distortion of lower symmetry was looked for, except any that an order of spins or orbitals brings, so the crystal may be unstable against one.", "The values with spin–orbit coupling rest on a further run, with no atom moved. All the others leave it out. In our tests on six compounds, our DFT code and VASP differed by 0.01 eV per atom on average in the coupling's effect on the formation energy.", "The hull is built from a list of measured and predicted phases of these elements, in the same method. Most of those were relaxed by a learned potential and then loosely by DFT, which in a few left the potential's cell as it was.", "In our tests the cohesive energies of 22 transition metals missed by 0.4 eV per atom on average, and a compound carries its elements' errors in proportion.", "The states at the Fermi level are averaged over about 0.1 eV.", "A label such as La1 counts that element's sites, in the structure's order.", "The formation energy is relative to double hcp La, ferromagnetic fcc Co (lower in r²SCAN than its usual form) and fcc Ir.", "Our list of phases has no other structure of this formula, so none was compared.", "r²SCAN puts the magnetic metals Cr, Fe and Co too low in energy beside many of their compounds, so one that has been made can seem unstable, most of all where that element is among its competing phases. In our tests, the formation energies of CoSb, Co₂P, Zr₂Co, HfCo₂, FeGe, FeSi and Cr₃Si lay about 0.1 to 0.2 eV per atom above measured ones, but those of Pt's alloys with Cr or Fe (CrPt₃, FePt, FePt₃ and Fe₃Pt) lay about as far below."], "structure": {"cell": {"a": 6.93, "b": 7.418, "c": 12.223, "beta": 120.64}, "sites": [["La", "4e", 0.074, 0.0684, 0.2416], ["La", "4e", 0.2721, 0.686, 0.0895], ["La", "4e", 0.3704, 0.1734, 0.0604], ["Co", "2a", 0, 0, 0], ["Ir", "4e", 0.3227, 0.106, 0.7813]], "relaxed_in": "r²SCAN", "before_relaxation": {"source": "a calculated one from the Alexandria database", "space_group": "P2_1/c", "cell": {"a": 6.909, "b": 7.463, "c": 12.136, "beta": 120.87}, "sites": [["La", "4e", 0.0794, 0.0597, 0.245], ["La", "4e", 0.2589, 0.6848, 0.0836], ["La", "4e", 0.3809, 0.1767, 0.063], ["Co", "2a", 0, 0, 0], ["Ir", "4e", 0.3252, 0.1108, 0.7797]]}}, "values": {"formation_energy_eV_per_atom": -0.432, "energy_above_hull_meV_per_atom": 56, "cohesive_energy_eV_per_atom": 5.16, "band_gap_eV": 0.0, "states_at_fermi_level_per_eV_per_atom": 1.04, "unenhanced_sommerfeld_coefficient_mJ_per_K2_per_mol_of_atoms": 2.45, "density_g_per_cm3": 7.84, "volume_Å3_per_atom": 30.03, "magnetic_order": "none", "formation_energy_with_spin_orbit_eV_per_atom": -0.417, "band_gap_with_spin_orbit_eV": 0.0, "states_at_fermi_level_with_spin_orbit_per_eV_per_atom": 1.02, "dimensions_of_bonding": 3, "is_polar": false, "nearest_neighbours_Å": {"La–Co": 2.62, "La–Ir": 2.86}, "neighbours": {"La1": "1 Co at 2.77 Å, 2 Ir at 2.86 and 2.92 Å and 9 La at 3.79 to 4.00 Å", "La2": "1 Co at 2.84 Å, 2 Ir at 2.87 and 3.08 Å and 9 La at 3.69 to 4.00 Å", "La3": "1 Co at 2.62 Å, 3 Ir (1 at 2.89, 1 at 3.29 and 1 at 3.31 Å) and 9 La at 3.69 to 3.99 Å", "Co": "6 La (2 at 2.62, 2 at 2.77 and 2 at 2.84 Å) [octahedron, angles 86 to 94°]", "Ir": "7 La at 2.86 to 3.31 Å"}, "lowest_mixture_of_other_formulas": [{"formula": "La5Ir2", "space_group": "C2/c", "share_of_atoms": 0.778, "formation_energy_eV_per_atom": -0.608, "structure_is_from": "the Materials Project"}, {"formula": "LaCo", "space_group": "P6_3/mmc", "share_of_atoms": 0.222, "formation_energy_eV_per_atom": -0.07, "structure_is_from": "our own calculations"}], "energy_above_that_mixture_meV_per_atom": 56}, "notes_on_the_results": {"notes": ["No lower state came from starting with parallel or opposed spins."]}, "run_times": {"relaxation_and_ground_state": ["The learned potential PET-OMat, first guess at the structure, which DFT may not use (18 atoms): 12 s on 4 vCPUs (AMD EPYC).", "Our DFT code, r²SCAN single point (18 atoms, 24 k-points, spin-polarised): 4.2 min on 4 vCPUs (Intel Xeon).", "Our DFT code, r²SCAN single point, 13 runs (18 atoms): from 19 s (60 k-points, light settings) to 3.1 min (60 k-points, spin-polarised, light settings) on 16 vCPUs, summing to 13 min.", "Our DFT code, r²SCAN relaxation (18 atoms, 72 k-points, 7 steps): 57 s on 16 vCPUs (Intel Xeon).", "Our DFT code, r²SCAN single point with band energies (18 atoms, 90 k-points, bands at 159 k-points): 35 s on 16 vCPUs (AMD EPYC).", "Our DFT code, r²SCAN single point with density of states (18 atoms, 36 k-points, 288-point k-mesh for the density of states): 37 s on 16 vCPUs (Intel Xeon).", "Our DFT code, r²SCAN+SOC single point with density of states (18 atoms, 36 k-points, 288-point k-mesh for the density of states): 2.4 min on 16 vCPUs (Intel Xeon).", "Together these used 4.9 vCPU-hours."]}}